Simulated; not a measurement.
{"formula": "ZrTiAs", "space_group": "Pnma", "property": "relaxed structure and formation energy", "method": {"name": "r²SCAN", "program": "dft", "known_error": "On compounds other than oxides and halides in our tests, it missed measured formation enthalpies by 0.06 eV per atom and volumes by 1.6% on average. Its competing phases and elements may have used any of our builds. Put on one zero, their energies agreed within 0.13 meV per atom in nine of ten, but about one magnetic run in fifty ended in another state."}, "notes": ["A learned potential took the relaxation's first steps, and DFT finished it. No distortion of lower symmetry was looked for, except any that an order of spins or orbitals brings, so the crystal may be unstable against one.", "The hull is built from a list of measured and predicted phases of these elements, in the same method. Most of those were relaxed by a learned potential and then loosely by DFT, which in a few left the potential's cell as it was.", "In our tests the cohesive energies of 22 transition metals missed by 0.4 eV per atom on average, and a compound carries its elements' errors in proportion.", "The states at the Fermi level are averaged over about 0.1 eV.", "r²SCAN can give a metal moments that are too large, or that the real one lacks, and can choose the wrong order."], "caution": "Some of these results are doubtful; see the notes after them.", "values": {"formation_energy_eV_per_atom": -1.096, "energy_above_hull_meV_per_atom": 0, "cohesive_energy_eV_per_atom": 5.51, "band_gap_eV": 0.0, "states_at_fermi_level_per_eV_per_atom": 0.63, "unenhanced_sommerfeld_coefficient_mJ_per_K2_per_mol_of_atoms": 1.48, "density_g_per_cm3": 6.68, "volume_Å3_per_atom": 17.73, "magnetic_order": "antiferromagnetic", "kind_of_order_is_decided_in_this_method": false, "net_moment_μB_per_formula_unit": 0.0, "dimensions_of_bonding": 3, "is_polar": false, "nearest_neighbours_Å": {"Ti–As": 2.59, "Zr–As": 2.78}, "neighbours": {"Zr": "5 As (2 at 2.78, 2 at 2.81 and 1 at 2.97 Å), 6 Ti at 3.03 to 3.43 Å and 6 Zr (2 at 3.42, 2 at 3.67 and 2 at 3.72 Å)", "Ti": "4 As (2 at 2.59 and 2 at 2.68 Å), 2 Ti at 2.76 Å and 6 Zr at 3.03 to 3.43 Å [TiAs₄ tetrahedron, angles 90 to 121°]", "As": "4 Ti (2 at 2.59 and 2 at 2.68 Å) and 5 Zr (2 at 2.78, 2 at 2.81 and 1 at 2.97 Å)"}, "lowest_mixture_of_other_formulas": [{"formula": "ZrTi3As2", "space_group": "I4mm", "share_of_atoms": 0.667, "formation_energy_eV_per_atom": -0.998, "structure_is_from": "the Materials Project"}, {"formula": "Zr7As4", "space_group": "C2/m", "share_of_atoms": 0.244, "formation_energy_eV_per_atom": -1.126, "structure_is_from": "the Materials Project"}, {"formula": "Zr3As", "space_group": "P4_2/n", "share_of_atoms": 0.089, "formation_energy_eV_per_atom": -0.834, "structure_is_from": "the Materials Project"}], "energy_above_that_mixture_meV_per_atom": -81}, "structure": {"cell": {"a": 6.906, "b": 3.666, "c": 8.403}, "sites": [["Zr", "4c", 0.0447, 0.25, 0.1675], ["Ti", "4c", 0.1318, 0.25, 0.5584], ["As", "4c", 0.2561, 0.25, 0.8603]], "relaxed_in": "r²SCAN", "before_relaxation": {"source": "a calculated one from the Open Quantum Materials Database", "space_group": "Pnma", "cell": {"a": 6.923, "b": 3.67, "c": 8.406}, "sites": [["Zr", "4c", 0.0454, 0.25, 0.1685], ["Ti", "4c", 0.131, 0.25, 0.5595], ["As", "4c", 0.2554, 0.25, 0.8622]]}}, "notes_on_the_results": {"notes": ["Through its 5 As, Zr shares edges with 6 Zr and 6 Ti, and corners with 8 Zr (Zr–As–Zr 138°) and 8 Ti. Through its 4 As, Ti shares edges with 6 Zr and 2 Ti, and corners with 8 Zr and 8 Ti (Ti–As–Ti 90 to 135°).", "The formation energy is relative to ω-Zr (lower in r²SCAN than its usual form), ω-Ti (lower in r²SCAN than its usual form) and black As (not its usual form).", "Another structure of this formula, a measured one (COD 4000091) in space group I4/mmm, lies 4 meV per atom below the crystal, which counts as a tie, and has nearly the same volume.", "The relaxed crystal is itself among the listed phases, one from OQMD.", "The magnetic order is undecided, since the lowest states are too close to rank with confidence.", "In its magnetic order, a distortion shifts atoms by up to 0.01 Å, which is averaged out in the structure that is given."]}, "run_times": {"relaxation_and_ground_state": ["The learned potential PET-MAD, first guess at the structure, which DFT may not use (12 atoms): 12 s on 4 vCPUs (AMD EPYC).", "r²SCAN single point, 2 runs (12 atoms): 18 s (216 k-points, light settings) and 30 s (48 k-points, spin-polarised) on 4 vCPUs (Intel Xeon).", "r²SCAN single point, 20 runs (spin-polarised): from 7 s (12 atoms, 270 k-points, light settings) to 5.4 min (24 atoms, 240 k-points) on 16 vCPUs, summing to 15 min.", "r²SCAN relaxation, 2 runs (spin-polarised, 5 steps): 35 s (12 atoms, 200 k-points) and 1.7 min (24 atoms, 90 k-points) on 16 vCPUs (Intel Xeon).", "r²SCAN single point with band energies (24 atoms, 240 k-points, bands at 301 k-points, spin-polarised): 4.4 min on 16 vCPUs (Intel Xeon).", "Together these used 5.9 vCPU-hours."]}}